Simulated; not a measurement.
{"formula": "Sr5As4", "space_group": "Cmce", "property": "surface energy and band edges", "of": {"face": "(1 1 0)", "termination": "half a plane of Sr, with Sr at 0.16 Å and As at 0.80 Å beneath it as cut"}, "method": {"name": "r²SCAN+rVV10 on a slab, with HSE06 for the band edges that are marked so", "program": "dft", "known_error": "In our tests on ten faces, ionisation energies were on average 0.4 eV off in HSE06 and 0.8 in r²SCAN, and up to 1.1 and 1.7 too low (MgO), and seven faces' affinities 0.3 and 0.4 eV off on average, and up to 0.9 and 1.2; the surface energy is untested."}, "notes": ["The cut leaves half of one plane on each side, and a face that ends in a whole plane can have very different values.", "The cut breaks 17.7 Sr–As (3.11 to 3.30 Å) and 1.4 As–As (2.54 Å) bonds per nm², for the two new faces together.", "The slab is bare and stoichiometric. A learned potential (PET-OMat) chose its cut and starting positions, from which r²SCAN+rVV10 relaxed it, with its middle held. A reconstruction may have been missed."], "caution": "Some of these results are doubtful; see the notes after them.", "structure": {"cell": {"a": 16.074, "b": 8.116, "c": 8.156}, "sites": [["Sr", "4a", 0, 0, 0], ["Sr", "16g", 0.1468, 0.1683, 0.3367], ["As", "8d", 0.1968, 0, 0], ["As", "8f", 0, 0.1105, 0.6103]], "relaxed_in": "r²SCAN+rVV10", "starting_structure": "a calculated one from the Open Quantum Materials Database", "slab": {"atoms": 108, "thickness_A": 21.7, "surface_cell": {"a": 9.0, "b": 16.31, "gamma": 90.0}}}, "values": {"surface_energy_J_per_m2": 0.85, "ionisation_energy_eV": 2.9, "electron_affinity_eV": 2.23, "ionisation_energy_hse06_eV": 3.02, "electron_affinity_hse06_eV": 1.98, "gap_at_face_eV": 0.67, "tensile_surface_stress_averaged_over_directions_N_per_m": 0.9, "outer_atoms_move_out_from_slab_middle_A": {"Sr": 0.03}}, "ground_state": {"method": "r²SCAN+rVV10", "program": "dft", "energy_above_hull_meV_per_atom": 0, "magnetic_order": "none"}, "notes_on_the_results": {"notes": ["Relaxing forms new As–As bonds of 2.60 Å in place of severed ones.", "It moves As atoms by up to 1.9 Å, so the values are of a face that has rearranged, and may no longer end as it was cut.", "The remaining notes are on the crystal's structure and ground state.", "At its size, the gap in r²SCAN+rVV10 is typically 20 to 40% too narrow, by our tests, and can be under half the real one."]}, "run_times": {"this_property": ["The learned potential PET-OMat, first guess at the structure, which DFT may not use (18 atoms): 8 s on 4 vCPUs (AMD EPYC).", "The learned potential PET-OMat, screening and relaxations of candidate slabs, 3 runs (at most 128 atoms): from 36 s (1 face) to 6.9 min (13 faces) on 16 vCPUs, summing to 9.0 min.", "r²SCAN+rVV10 relaxation in a fixed cell, 6 runs (cell with vacuum): from 25 s (36 atoms, 9 k-points, 4 steps) to 5.0 min (108 atoms, 6 k-points, 7 steps) on 16 vCPUs, summing to 10 min.", "r²SCAN+rVV10 single point, 10 runs: from 9 s (18 atoms, 80 k-points) to 3.5 min (108 atoms, 8 k-points, cell with vacuum) on 16 vCPUs, summing to 9.0 min.", "r²SCAN+rVV10 single point, 2 runs (36 atoms, 4 k-points, cell with vacuum): 49 to 56 s each on 4 vCPUs (Intel Xeon).", "r²SCAN+rVV10 single point with band energies, 3 runs (cell with vacuum): from 63 s (54 atoms, 16 k-points, bands at 16 k-points) to 8.2 min (108 atoms, 8 k-points, bands at 14 k-points) on 16 vCPUs, summing to 12 min.", "r²SCAN+rVV10 single point with band energies (18 atoms, 36 k-points, bands at 1 k-point): 25 s on 4 vCPUs (Intel Xeon).", "HSE06 single point with band energies (18 atoms, 36 k-points, bands at 3 k-points): 58 s on 32 vCPUs (Intel Xeon).", "HSE06 single point, 3 runs (cell with vacuum): from 39 s (36 atoms, 4 k-points) to 2.7 min (72 atoms, 2 k-points) on 16 vCPUs, summing to 4.6 min.", "Together these used 13 vCPU-hours.", "These runs were for 3 cuts of its faces together."]}}